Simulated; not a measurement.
{"formula": "RbSb(AsO4)2", "space_group": "P-3", "property": "band gap under pressure", "method": {"name": "r²SCAN, from cells of slightly less and more volume with the shape and atoms relaxed, at 0 K", "program": "dft", "known_error": "In our tests of r²SCAN on nine mostly stiff crystals without moments, the gap's dE/d ln V was on average 1.0 eV from the measured one and its dE/dP 7 meV per GPa, though a soft crystal's error per GPa can be many times that."}, "notes": ["The slopes leave out spin–orbit coupling, which can change them.", "The remaining notes are on the crystal's structure and ground state.", "The gap in r²SCAN is typically 20 to 30% too narrow, by our tests."], "caution": "Some of these results are doubtful; see the notes after them.", "values": {"gap_slope_with_pressure_meV_per_GPa": -4.7, "gap_slope_with_log_volume_eV": 0.11, "least_direct_gap_slope_with_log_volume_eV": -0.4, "hydrostatic_bulk_modulus_GPa": 23.3}, "structure": {"cell": {"a": 4.961, "c": 9.05}, "sites": [["Rb", "1a", 0, 0, 0], ["Sb", "1b", 0, 0, 0.5], ["As", "2d", "1/3", "2/3", 0.3007], ["O", "2d", "1/3", "2/3", 0.121], ["O", "6g", 0.0274, 0.3317, 0.3702]], "relaxed_in": "r²SCAN", "starting_structure": "a calculated one, made by putting other elements into a structure from the Materials Project or the Crystallography Open Database and relaxing it with the learned potential PET-OMat"}, "ground_state": {"method": "r²SCAN", "program": "dft", "energy_above_hull_meV_per_atom": 0, "band_gap_eV": 3.29, "band_gap_with_spin_orbit_eV": 3.28, "magnetic_order": "none"}, "notes_on_the_results": {"notes": ["With 2% less and more volume (steps of 0.02 in ln V), and the shape and atoms relaxed, the pressure changes by +0.48 and −0.45 GPa, which is a bulk modulus of 23.3 GPa. Each 1% of volume changes a by 0.14% and c by 0.72%.", "The r²SCAN gap changes by −4 meV when squeezed and by 0 meV when stretched, so dE/d ln V is 0.11 eV and dE/dP is −4.7 meV per GPa. The two sides differ, so that slope is rough.", "The least direct gap changes by +5 meV when squeezed and by −11 meV when stretched, so its dE/d ln V is −0.40 eV and its dE/dP is 17.1 meV per GPa. The two sides differ, so that slope is rough.", "A slope of under 1 eV in the volume is within the method's error, so even its sign is unsure."]}, "run_times": {"this_property": ["r²SCAN relaxation in a fixed cell, 5 runs (12 atoms, 243 k-points): from 10 s (2 steps) to 17 s (5 steps) on 16 vCPUs (Intel Xeon), summing to 67 s.", "r²SCAN single point with band energies, 3 runs (12 atoms, 75 k-points, bands at 38 k-points): 13 to 19 s each on 4 vCPUs (Intel Xeon), summing to 50 s.", "Together these used 21 vCPU-minutes."]}}